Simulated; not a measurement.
{"formula": "BaNiAtO6", "space_group": "C2", "property": "relaxed structure and formation energy", "method": {"name": "r²SCAN+U (U = 2.4 eV on Ni)", "program": "our DFT code", "known_error": "On oxides and halides with a U in our tests, it missed measured formation enthalpies by 0.03 eV per atom and volumes by 1% on average."}, "notes": ["DFT took every step of the relaxation. No distortion of lower symmetry was looked for, except any that an order of spins or orbitals brings, so the crystal may be unstable against one.", "The values with spin–orbit coupling rest on a further run, with no atom moved and the spins started along c. All the others leave it out. In our tests on six compounds, our DFT code and VASP differed by 0.01 eV per atom on average in the coupling's effect on the formation energy.", "The hull is built from a list of measured and predicted phases of these elements, in the same method. Most of those were relaxed by a learned potential and then loosely by DFT, which in a few left the potential's cell as it was.", "The energies of the metals with a U, and of O₂, F₂ and Cl₂, each have a shift that is fitted to measured formation enthalpies.", "A label such as O1 counts that element's sites, in the structure's order.", "Nearly all the compounds of At from which the hull is built are copies of like elements' compounds, so a missing competing phase is likelier than usual.", "Spin–orbit coupling, left out unless a result names it, is strong in At. In our r²SCAN tests it raised four astatides' formation energies by 0.2 eV per At atom, lowered KAtF₄'s by as much, and narrowed the astatides' gaps by up to 0.9 eV.", "Astatine has no stable isotope, so this crystal is radioactive.", "In our tests on oxides, the gap in r²SCAN with a U missed measured ones by 0.5 eV on average, and was about as often too wide as too narrow.", "r²SCAN+U can choose the wrong magnetic order, or give one to a crystal that really has none."], "caution": "Some of these results are doubtful; see the notes after them.", "values": {"formation_energy_eV_per_atom": -1.197, "energy_above_hull_meV_per_atom": 62, "band_gap_eV": 0.92, "gap_is_direct": false, "least_direct_gap_eV": 1.02, "density_g_per_cm3": 6.0, "volume_Å3_per_atom": 15.45, "magnetic_order": "ferromagnetic", "kind_of_order_is_decided_in_this_method": false, "net_moment_μB_per_formula_unit": 1.0, "formation_energy_with_spin_orbit_eV_per_atom": -1.116, "band_gap_with_spin_orbit_eV": 0.92, "dimensions_of_bonding": 3, "is_polar": true, "nearest_neighbours_Å": {"Ni–O": 1.87, "At–O": 1.97, "Ba–O": 2.68}, "neighbours": {"Ba": "6 O (2 at 2.68 and 4 at 2.70 Å) [BaO₆ octahedron, angles 79 to 106°; 2 more O at 3.53 Å]", "Ni": "6 O (2 at 1.87, 2 at 1.92 and 2 at 2.12 Å) [NiO₆ octahedron, uneven bonds, angles 81 to 99°]", "At": "6 O (2 at 1.97, 2 at 2.02 and 2 at 2.03 Å)", "O1": "1 Ni at 1.87 Å, 1 At at 2.03 Å (Ni–O–At 100°) and 1 Ba at 2.70 Å", "O2": "1 Ni at 1.92 Å, 1 At at 2.02 Å (Ni–O–At 101°) and 1 Ba at 2.68 Å", "O3": "1 At at 1.97 Å, 1 Ni at 2.12 Å (At–O–Ni 96°) and 1 Ba at 2.70 Å"}, "lowest_mixture_of_other_formulas": [{"formula": "BaAt2O6", "space_group": "C2/c", "share_of_atoms": 0.5, "formation_energy_eV_per_atom": -1.2, "structure_is_by_analogy": true}, {"formula": "BaNiO3", "space_group": "P6_3/mmc", "share_of_atoms": 0.278, "formation_energy_eV_per_atom": -1.875, "structure_is_from": "the Materials Project"}, {"formula": "Ni7O8", "space_group": "Fm-3m", "share_of_atoms": 0.119, "formation_energy_eV_per_atom": -1.166, "structure_is_from": "our own calculations"}, {"formula": "O2", "share_of_atoms": 0.103}], "energy_above_that_mixture_meV_per_atom": 62}, "structure": {"cell": {"a": 5.336, "b": 8.905, "c": 5.854, "beta": 91.77}, "sites": [["Ba", "2a", 0, 0, 0], ["Ni", "2b", 0, 0.6757, 0.5], ["At", "2b", 0, 0.3395, 0.5], ["O", "4c", 0.1208, 0.5192, 0.6863], ["O", "4c", 0.1856, 0.8198, 0.6807], ["O", "4c", 0.1871, 0.2045, 0.7093]], "relaxed_in": "r²SCAN+U (U = 2.4 eV on Ni)", "before_relaxation": {"source": "a guess, made by putting other elements into another crystal's structure, with its cell estimated from like compounds, by learned potentials and a fit to DFT's volumes", "space_group": "P312", "cell": {"a": 5.224, "c": 5.887}, "sites": [["Ba", "1a", 0, 0, 0], ["Ni", "1d", "1/3", "2/3", 0.5], ["At", "1f", "2/3", "1/3", 0.5], ["O", "6l", 0.3872, 0.0107, 0.6843]]}}, "notes_on_the_results": {"notes": ["The crystal's relaxation began in space group P312 with 9 atoms in the primitive cell, and didn't keep that symmetry.", "Through its 6 O, Ba shares corners with 6 Ni and 6 At. Through its 6 O, Ni shares edges with 3 At, and corners with 6 Ba. Through its 6 O, At shares edges with 3 Ni, and corners with 6 Ba.", "The formation energy is relative to bcc Ba, Ni's fitted energy, solid At₂ (a calculated form, as the solid has never been made) and O₂'s fitted energy.", "No other structure of this formula was found to lie lower.", "The magnetic order is undecided, since the lowest states are too close to rank with confidence.", "The gap depends on the order: in r²SCAN+U and on the same k-points, another state, with opposed spins and no net moment, has a gap that is 0.08 eV wider.", "Occupations of the d shells' natural orbitals, out of 1 for each spin, with U = 2.4 eV on Ni: Ni, majority 0.99 × 4, 0.61 and minority 0.99 × 2, 0.98, 0.36, 0.23.", "The electrons with a U may settle in several states, and this is the lowest that a search found in this cell.", "The band gap is indirect, from Γ to the zone-boundary point k = (0, 1, 0.5). Both edges of the gap belong to the majority spin. The least direct gap within one spin lies at the zone-boundary point k = (0, 1, 0.5). Here k is in the reciprocal axes of the conventional cell.", "Spin–orbit coupling changes the gap by at most a third, and on average narrows the direct gaps by under a third of the least one, so the bands are taken not to be inverted by it."]}, "run_times": {"relaxation_and_ground_state": ["Our DFT code, r²SCAN+U single point, 32 runs: from 18 s (9 atoms, 150 k-points, light settings) to 1.7 min (9 atoms, 81 k-points, spin-polarised) on 4 vCPUs (Intel Xeon), summing to 28 min.", "Our DFT code, r²SCAN+U single point, 16 runs (spin-polarised): from 14 s (18 atoms, 64 k-points, light settings) to 3.2 min (36 atoms, 48 k-points, light settings) on 16 vCPUs, summing to 14 min.", "Our DFT code, r²SCAN+U search for the lowest filling of the orbitals, 3 runs (9 atoms, 3×3×3 k-mesh, spin-polarised, light settings): 18 to 39 s each on 4 vCPUs (Intel Xeon), summing to 78 s.", "Our DFT code, r²SCAN+U relaxation, 3 runs (9 atoms, spin-polarised): from 2.2 min (7×7×7 k-mesh, 9 steps) to 6.7 min (300 k-points, 21 steps) on 16 vCPUs (Intel Xeon), summing to 12 min.", "Our DFT code, r²SCAN+U single point with band energies, 2 runs (9 atoms, 384 k-points, spin-polarised): 59 s (bands at 252 k-points) and 61 s (bands at 10 k-points) on 16 vCPUs.", "Our DFT code, r²SCAN+U single point with band energies (9 atoms, 96 k-points, bands at 16 k-points, spin-polarised): 69 s on 4 vCPUs (Intel Xeon).", "Our DFT code, r²SCAN+U+SOC single point with band energies, 2 runs (9 atoms, 96 k-points): 96 s (bands at 16 k-points) and 4.3 min (with a search for the band edges over many further k-points) on 16 vCPUs (Intel Xeon).", "Together these used 11 vCPU-hours."]}}